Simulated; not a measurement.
{"formula": "Fe2Mo3O8", "space_group": "Cmc2_1", "property": "shifts of the vibrations at Γ with pressure", "method": {"name": "harmonic modes at Γ, from force constants by displacements in r²SCAN+U, in cells with 2% less and more volume, with the shape and atoms relaxed, in the same magnetic order", "program": "The DFT code, with our own scripts for the modes and their slopes", "known_error": "We haven't tested a magnet's slopes against measurement, but in 14 insulators without moments, half of 62 measured slopes, all under 10 cm⁻¹ per GPa, were met within 0.4."}, "notes": ["A Grüneisen parameter is −d ln ν/d ln V, and a slope is that times the frequency over the bulk modulus, both at zero pressure and 0 K.", "In our tests, two codes' Grüneisen parameters differed by up to 0.15 for lines above 170 cm⁻¹, and mostly by up to 0.4 for those from 90 to 150, and none under 90 was compared. For a line near 90 cm⁻¹ that pressure softens fast, they were −5.9 and −4.4.", "Polar modes are taken at their transverse frequencies.", "Wavevectors q are in the reciprocal axes of the conventional cell. After ≡ comes the shortest equivalent one.", "The remaining notes are on the crystal's structure and ground state.", "A U works against bonds between atoms of Mo or W, and favours moments in their place. There are such bonds in this crystal, whose energy above the hull may therefore be much too high, unless the competing phases have them too.", "In our tests on oxides, the gap in r²SCAN with a U missed measured ones by 0.5 eV on average, and was about as often too wide as too narrow.", "r²SCAN+U can choose the wrong magnetic order, or give one to a crystal that really has none.", "With a U, an order of the d orbitals can distort a crystal far more than it really does."], "caution": "Some of these results are doubtful; see the notes after them.", "values": {"highest_mode_slope_cm-1_per_GPa": 3.1, "highest_mode_gruneisen_parameter": 0.67, "least_gruneisen_parameter_of_modes_from_50_cm-1": -16.0, "modes": [{"frequency_cm-1": 62, "symmetry": "A1", "allowed_in": "Raman and infrared", "gruneisen_parameter": 0.6, "slope_cm-1_per_GPa": 0.2, "kinetic_energy_and_motion": "Mo 70%, O 23%"}, {"frequency_cm-1": 62, "symmetry": "A2", "allowed_in": "Raman", "gruneisen_parameter": 0.0, "slope_cm-1_per_GPa": 0.0, "kinetic_energy_and_motion": "Mo 65%, O 20%"}, {"frequency_cm-1": 86, "symmetry": "B1", "allowed_in": "Raman and infrared", "gruneisen_parameter": -16.0, "slope_cm-1_per_GPa": -7.7, "kinetic_energy_and_motion": "Fe 47%, O 35%, Mo 17%"}, {"frequency_cm-1": 120, "symmetry": "A2", "allowed_in": "Raman", "gruneisen_parameter": -3.3, "slope_cm-1_per_GPa": -2.2, "kinetic_energy_and_motion": "Fe 81%"}, {"frequency_cm-1": 143, "symmetry": "A1", "allowed_in": "Raman and infrared", "gruneisen_parameter": 1.1, "slope_cm-1_per_GPa": 0.9, "kinetic_energy_and_motion": "Fe 89%"}, {"frequency_cm-1": 144, "symmetry": "A2", "allowed_in": "Raman", "gruneisen_parameter": 0.1, "slope_cm-1_per_GPa": 0.1, "kinetic_energy_and_motion": "Mo 88%"}, {"frequency_cm-1": 144, "symmetry": "B1", "allowed_in": "Raman and infrared", "gruneisen_parameter": 0.3, "slope_cm-1_per_GPa": 0.2, "kinetic_energy_and_motion": "Mo 89%"}, {"frequency_cm-1": 150, "symmetry": "B2", "allowed_in": "Raman and infrared", "gruneisen_parameter": 1.2, "slope_cm-1_per_GPa": 1.0, "kinetic_energy_and_motion": "Mo 58%, Fe 23%, O 19%"}, {"frequency_cm-1": 160, "symmetry": "B2", "allowed_in": "Raman and infrared", "gruneisen_parameter": 1.0, "slope_cm-1_per_GPa": 0.9, "kinetic_energy_and_motion": "Mo 45%, Fe 42%"}, {"frequency_cm-1": 175, "symmetry": "A2", "allowed_in": "Raman", "gruneisen_parameter": 1.4, "slope_cm-1_per_GPa": 1.4, "kinetic_energy_and_motion": "Fe 69%, Mo 23%"}, {"frequency_cm-1": 178, "symmetry": "B1", "allowed_in": "Raman and infrared", "gruneisen_parameter": 0.17, "slope_cm-1_per_GPa": 0.2, "kinetic_energy_and_motion": "Fe 75%"}, {"frequency_cm-1": 181, "symmetry": "A1", "allowed_in": "Raman and infrared", "gruneisen_parameter": 0.8, "slope_cm-1_per_GPa": 0.8, "kinetic_energy_and_motion": "Fe 54%, Mo 37%"}, {"frequency_cm-1": 189, "symmetry": "B2", "allowed_in": "Raman and infrared", "gruneisen_parameter": 1.54, "slope_cm-1_per_GPa": 1.6, "kinetic_energy_and_motion": "Fe 57%, Mo 30%"}, {"frequency_cm-1": 191, "symmetry": "A2", "allowed_in": "Raman", "gruneisen_parameter": -0.35, "slope_cm-1_per_GPa": -0.4, "kinetic_energy_and_motion": "Mo 68%, O 18%"}, {"frequency_cm-1": 201, "symmetry": "A1", "allowed_in": "Raman and infrared", "gruneisen_parameter": 1.25, "slope_cm-1_per_GPa": 1.4, "kinetic_energy_and_motion": "Fe 72%, Mo 17%"}, {"frequency_cm-1": 204, "symmetry": "B1", "allowed_in": "Raman and infrared", "gruneisen_parameter": -0.07, "slope_cm-1_per_GPa": -0.1, "kinetic_energy_and_motion": "O 53%, Fe 24%, Mo 23%"}, {"frequency_cm-1": 204, "symmetry": "B2", "allowed_in": "Raman and infrared", "gruneisen_parameter": 1.4, "slope_cm-1_per_GPa": 1.6, "kinetic_energy_and_motion": "Fe 73%, Mo 21%"}, {"frequency_cm-1": 215, "symmetry": "A1", "allowed_in": "Raman and infrared", "gruneisen_parameter": 1.13, "slope_cm-1_per_GPa": 1.4, "kinetic_energy_and_motion": "Fe 47%, Mo 37%, O 16%"}, {"frequency_cm-1": 216, "symmetry": "B1", "allowed_in": "Raman and infrared", "gruneisen_parameter": 1.32, "slope_cm-1_per_GPa": 1.6, "kinetic_energy_and_motion": "Mo 62%, O 20%, Fe 18%"}, {"frequency_cm-1": 222, "symmetry": "B2", "allowed_in": "Raman and infrared", "gruneisen_parameter": 1.11, "slope_cm-1_per_GPa": 1.4, "kinetic_energy_and_motion": "Fe 58%, Mo 33%"}, {"frequency_cm-1": 244, "symmetry": "A2", "allowed_in": "Raman", "gruneisen_parameter": -1.39, "slope_cm-1_per_GPa": -1.9, "kinetic_energy_and_motion": "O 92%"}, {"frequency_cm-1": 250, "symmetry": "B2", "allowed_in": "Raman and infrared", "gruneisen_parameter": 0.87, "slope_cm-1_per_GPa": 1.2, "kinetic_energy_and_motion": "Fe 88%"}, {"frequency_cm-1": 262, "symmetry": "A1", "allowed_in": "Raman and infrared", "gruneisen_parameter": 1.83, "slope_cm-1_per_GPa": 2.7, "kinetic_energy_and_motion": "Fe 72%, O 17%; stretches Fe–O"}, {"frequency_cm-1": 266, "symmetry": "A1", "allowed_in": "Raman and infrared", "gruneisen_parameter": 0.45, "slope_cm-1_per_GPa": 0.7, "kinetic_energy_and_motion": "O 82%, Mo 17%"}, {"frequency_cm-1": 281, "symmetry": "B2", "allowed_in": "Raman and infrared", "gruneisen_parameter": 0.37, "slope_cm-1_per_GPa": 0.6, "kinetic_energy_and_motion": "O 82%"}, {"frequency_cm-1": 291, "symmetry": "B1", "allowed_in": "Raman and infrared", "gruneisen_parameter": 1.62, "slope_cm-1_per_GPa": 2.7, "kinetic_energy_and_motion": "O 78%; stretches Fe–O"}, {"frequency_cm-1": 293, "symmetry": "A2", "allowed_in": "Raman", "gruneisen_parameter": 1.75, "slope_cm-1_per_GPa": 2.9, "kinetic_energy_and_motion": "O 76%, Mo 17%; stretches Fe–O"}, {"frequency_cm-1": 313, "symmetry": "B2", "allowed_in": "Raman and infrared", "gruneisen_parameter": 1.37, "slope_cm-1_per_GPa": 2.4, "kinetic_energy_and_motion": "O 89%; stretches Fe–O"}, {"frequency_cm-1": 319, "symmetry": "A1", "allowed_in": "Raman and infrared", "gruneisen_parameter": 1.37, "slope_cm-1_per_GPa": 2.5, "kinetic_energy_and_motion": "O 83%; stretches Fe–O"}, {"frequency_cm-1": 321, "symmetry": "A2", "allowed_in": "Raman", "gruneisen_parameter": 1.02, "slope_cm-1_per_GPa": 1.8, "kinetic_energy_and_motion": "Mo 57%, O 35%"}, {"frequency_cm-1": 338, "symmetry": "B2", "allowed_in": "Raman and infrared", "gruneisen_parameter": 1.22, "slope_cm-1_per_GPa": 2.3, "kinetic_energy_and_motion": "Mo 80%"}, {"frequency_cm-1": 342, "symmetry": "B1", "allowed_in": "Raman and infrared", "gruneisen_parameter": 1.21, "slope_cm-1_per_GPa": 2.3, "kinetic_energy_and_motion": "Mo 80%, O 15%"}, {"frequency_cm-1": 347, "symmetry": "A1", "allowed_in": "Raman and infrared", "gruneisen_parameter": 1.22, "slope_cm-1_per_GPa": 2.4, "kinetic_energy_and_motion": "Mo 74%, O 15%"}, {"frequency_cm-1": 363, "symmetry": "B2", "allowed_in": "Raman and infrared", "gruneisen_parameter": 0.74, "slope_cm-1_per_GPa": 1.5, "kinetic_energy_and_motion": "O 82%"}, {"frequency_cm-1": 372, "symmetry": "A1", "allowed_in": "Raman and infrared", "gruneisen_parameter": 0.79, "slope_cm-1_per_GPa": 1.6, "kinetic_energy_and_motion": "O 75%, Mo 21%"}, {"frequency_cm-1": 379, "symmetry": "A2", "allowed_in": "Raman", "gruneisen_parameter": 1.37, "slope_cm-1_per_GPa": 2.9, "kinetic_energy_and_motion": "O 88%; stretches Mo–O"}, {"frequency_cm-1": 383, "symmetry": "B1", "allowed_in": "Raman and infrared", "gruneisen_parameter": 1.25, "slope_cm-1_per_GPa": 2.7, "kinetic_energy_and_motion": "O 90%; stretches Mo–O"}, {"frequency_cm-1": 398, "symmetry": "B1", "allowed_in": "Raman and infrared", "gruneisen_parameter": 1.84, "slope_cm-1_per_GPa": 4.1, "kinetic_energy_and_motion": "O 98%; stretches Mo–O"}, {"frequency_cm-1": 399, "symmetry": "A2", "allowed_in": "Raman", "gruneisen_parameter": 1.71, "slope_cm-1_per_GPa": 3.8, "kinetic_energy_and_motion": "O 98%; stretches Mo–O"}, {"frequency_cm-1": 408, "symmetry": "A2", "allowed_in": "Raman", "gruneisen_parameter": 1.01, "slope_cm-1_per_GPa": 2.3, "kinetic_energy_and_motion": "O 71%, Mo 27%; stretches Mo–O"}, {"frequency_cm-1": 418, "symmetry": "B1", "allowed_in": "Raman and infrared", "gruneisen_parameter": 1.79, "slope_cm-1_per_GPa": 4.2, "kinetic_energy_and_motion": "O 97%; stretches Mo–O"}, {"frequency_cm-1": 431, "symmetry": "A1", "allowed_in": "Raman and infrared", "gruneisen_parameter": 1.1, "slope_cm-1_per_GPa": 2.7, "kinetic_energy_and_motion": "O 87%; stretches Mo–O"}, {"frequency_cm-1": 433, "symmetry": "A2", "allowed_in": "Raman", "gruneisen_parameter": 1.43, "slope_cm-1_per_GPa": 3.5, "kinetic_energy_and_motion": "O 95%; stretches Mo–O"}, {"frequency_cm-1": 433, "symmetry": "B2", "allowed_in": "Raman and infrared", "gruneisen_parameter": 1.42, "slope_cm-1_per_GPa": 3.5, "kinetic_energy_and_motion": "O 87%; stretches Mo–O"}, {"frequency_cm-1": 437, "symmetry": "B2", "allowed_in": "Raman and infrared", "gruneisen_parameter": 1.09, "slope_cm-1_per_GPa": 2.7, "kinetic_energy_and_motion": "O 95%; stretches Mo–O"}, {"frequency_cm-1": 437, "symmetry": "B1", "allowed_in": "Raman and infrared", "gruneisen_parameter": 1.12, "slope_cm-1_per_GPa": 2.8, "kinetic_energy_and_motion": "O 86%; stretches Mo–O"}, {"frequency_cm-1": 439, "symmetry": "A1", "allowed_in": "Raman and infrared", "gruneisen_parameter": 1.4, "slope_cm-1_per_GPa": 3.5, "kinetic_energy_and_motion": "O 97%; stretches Mo–O"}, {"frequency_cm-1": 448, "symmetry": "B1", "allowed_in": "Raman and infrared", "gruneisen_parameter": 0.88, "slope_cm-1_per_GPa": 2.2, "kinetic_energy_and_motion": "O 98%; stretches Mo–O"}, {"frequency_cm-1": 450, "symmetry": "A2", "allowed_in": "Raman", "gruneisen_parameter": 1.32, "slope_cm-1_per_GPa": 3.3, "kinetic_energy_and_motion": "O 98%; stretches Mo–O"}, {"frequency_cm-1": 453, "symmetry": "A1", "allowed_in": "Raman and infrared", "gruneisen_parameter": 0.99, "slope_cm-1_per_GPa": 2.5, "kinetic_energy_and_motion": "O 88%; stretches Fe–O and Mo–O"}, {"frequency_cm-1": 455, "symmetry": "B2", "allowed_in": "Raman and infrared", "gruneisen_parameter": 0.86, "slope_cm-1_per_GPa": 2.2, "kinetic_energy_and_motion": "Mo 69%, O 30%"}, {"frequency_cm-1": 459, "symmetry": "A1", "allowed_in": "Raman and infrared", "gruneisen_parameter": 0.88, "slope_cm-1_per_GPa": 2.3, "kinetic_energy_and_motion": "Mo 77%, O 21%"}, {"frequency_cm-1": 466, "symmetry": "A1", "allowed_in": "Raman and infrared", "gruneisen_parameter": 1.15, "slope_cm-1_per_GPa": 3.0, "kinetic_energy_and_motion": "O 93%; stretches Mo–O"}, {"frequency_cm-1": 467, "symmetry": "B2", "allowed_in": "Raman and infrared", "gruneisen_parameter": 1.19, "slope_cm-1_per_GPa": 3.1, "kinetic_energy_and_motion": "O 97%; stretches Mo–O"}, {"frequency_cm-1": 497, "symmetry": "B2", "allowed_in": "Raman and infrared", "gruneisen_parameter": 0.91, "slope_cm-1_per_GPa": 2.5, "kinetic_energy_and_motion": "O 77%, Mo 19%; stretches Fe–O"}, {"frequency_cm-1": 499, "symmetry": "B1", "allowed_in": "Raman and infrared", "gruneisen_parameter": 0.59, "slope_cm-1_per_GPa": 1.6, "kinetic_energy_and_motion": "O 90%; stretches Mo–O"}, {"frequency_cm-1": 508, "symmetry": "A2", "allowed_in": "Raman", "gruneisen_parameter": 0.72, "slope_cm-1_per_GPa": 2.1, "kinetic_energy_and_motion": "O 92%; stretches Mo–O"}, {"frequency_cm-1": 508, "symmetry": "B2", "allowed_in": "Raman and infrared", "gruneisen_parameter": 0.78, "slope_cm-1_per_GPa": 2.2, "kinetic_energy_and_motion": "O 90%; stretches Mo–O"}, {"frequency_cm-1": 511, "symmetry": "A1", "allowed_in": "Raman and infrared", "gruneisen_parameter": 0.83, "slope_cm-1_per_GPa": 2.4, "kinetic_energy_and_motion": "O 91%; stretches Mo–O"}, {"frequency_cm-1": 538, "symmetry": "A1", "allowed_in": "Raman and infrared", "gruneisen_parameter": 1.58, "slope_cm-1_per_GPa": 4.8, "kinetic_energy_and_motion": "O 96%; stretches Mo–O and Fe–O"}, {"frequency_cm-1": 539, "symmetry": "A2", "allowed_in": "Raman", "gruneisen_parameter": 1.64, "slope_cm-1_per_GPa": 5.0, "kinetic_energy_and_motion": "O 96%; stretches Mo–O and Fe–O"}, {"frequency_cm-1": 544, "symmetry": "B1", "allowed_in": "Raman and infrared", "gruneisen_parameter": 1.52, "slope_cm-1_per_GPa": 4.7, "kinetic_energy_and_motion": "O 98%; stretches Mo–O and Fe–O"}, {"frequency_cm-1": 546, "symmetry": "B2", "allowed_in": "Raman and infrared", "gruneisen_parameter": 1.57, "slope_cm-1_per_GPa": 4.8, "kinetic_energy_and_motion": "O 96%; stretches Mo–O and Fe–O"}, {"frequency_cm-1": 552, "symmetry": "A1", "allowed_in": "Raman and infrared", "gruneisen_parameter": 1.99, "slope_cm-1_per_GPa": 6.2, "kinetic_energy_and_motion": "O 92%; stretches Fe–O and Mo–O"}, {"frequency_cm-1": 582, "symmetry": "B2", "allowed_in": "Raman and infrared", "gruneisen_parameter": 1.71, "slope_cm-1_per_GPa": 5.6, "kinetic_energy_and_motion": "O 98%; stretches Fe–O and Mo–O"}, {"frequency_cm-1": 636, "symmetry": "B2", "allowed_in": "Raman and infrared", "gruneisen_parameter": 1.34, "slope_cm-1_per_GPa": 4.8, "kinetic_energy_and_motion": "O 94%; stretches Fe–O and Mo–O"}, {"frequency_cm-1": 643, "symmetry": "A1", "allowed_in": "Raman and infrared", "gruneisen_parameter": 1.34, "slope_cm-1_per_GPa": 4.8, "kinetic_energy_and_motion": "O 99%; stretches Fe–O and Mo–O"}, {"frequency_cm-1": 717, "symmetry": "B1", "allowed_in": "Raman and infrared", "gruneisen_parameter": 0.88, "slope_cm-1_per_GPa": 3.5, "kinetic_energy_and_motion": "O 92%; stretches Mo–O and Fe–O"}, {"frequency_cm-1": 720, "symmetry": "B2", "allowed_in": "Raman and infrared", "gruneisen_parameter": 0.98, "slope_cm-1_per_GPa": 4.0, "kinetic_energy_and_motion": "O 91%; stretches Mo–O and Fe–O"}, {"frequency_cm-1": 725, "symmetry": "A1", "allowed_in": "Raman and infrared", "gruneisen_parameter": 0.96, "slope_cm-1_per_GPa": 3.9, "kinetic_energy_and_motion": "O 91%; stretches Mo–O"}, {"frequency_cm-1": 730, "symmetry": "A1", "allowed_in": "Raman and infrared", "gruneisen_parameter": 0.47, "slope_cm-1_per_GPa": 1.9, "kinetic_energy_and_motion": "O 92%; stretches Mo–O"}, {"frequency_cm-1": 734, "symmetry": "A2", "allowed_in": "Raman", "gruneisen_parameter": 0.92, "slope_cm-1_per_GPa": 3.8, "kinetic_energy_and_motion": "O 90%; stretches Mo–O"}, {"frequency_cm-1": 739, "symmetry": "B2", "allowed_in": "Raman and infrared", "gruneisen_parameter": 0.52, "slope_cm-1_per_GPa": 2.2, "kinetic_energy_and_motion": "O 95%; stretches Mo–O"}, {"frequency_cm-1": 787, "symmetry": "A1", "allowed_in": "Raman and infrared", "gruneisen_parameter": 0.75, "slope_cm-1_per_GPa": 3.3, "kinetic_energy_and_motion": "O 90%; stretches Mo–O and Fe–O"}, {"frequency_cm-1": 823, "symmetry": "B2", "allowed_in": "Raman and infrared", "gruneisen_parameter": 0.67, "slope_cm-1_per_GPa": 3.1, "kinetic_energy_and_motion": "O 86%; stretches Mo–O"}], "bulk_modulus_GPa": 178, "percent_change_of_axes_for_1_percent_of_volume": {"a": 0.25, "b": 0.24, "c": 0.5}}, "measured": ["Measured on Fe2Mo3O8 (P63mc): bulk modulus 138.4 GPa (295 K, synchrotron powder XRD in a diamond anvil cell)."], "structure": {"cell": {"a": 5.778, "b": 10.014, "c": 10.13}, "sites": [["Fe", "4a", 0, 0.1684, 0], ["Fe", "4a", 0, 0.1685, 0.4403], ["Mo", "4a", 0, 0.3548, 0.7371], ["Mo", "8b", 0.2182, 0.4275, 0.2373], ["O", "4a", 0, 0.0152, 0.8528], ["O", "4a", 0, 0.1654, 0.6345], ["O", "4a", 0, 0.3333, 0.1218], ["O", "4a", 0, 0.4996, 0.3775], ["O", "8b", 0.2342, 0.2449, 0.8471], ["O", "8b", 0.2496, 0.0826, 0.1229]], "relaxed_in": "r²SCAN+U (U = 2.5 eV on Fe and 2.7 eV on Mo)", "starting_structure": "a measured one from the Crystallography Open Database"}, "ground_state": {"method": "r²SCAN+U", "program": "dft", "energy_above_hull_meV_per_atom": 94, "magnetic_order": "antiferromagnetic"}, "notes_on_the_results": {"notes": ["Those differ slightly, which adds to the error of any difference between the runs, and can by itself fail a check.", "In frozen waves, with the same functional and other k-points, the mode nearest to the one at 86 cm⁻¹ lies at 97, so that frequency is doubtful.", "Its harmonic spectrum, by frozen waves, has a mode of 55i cm⁻¹ at the zone-boundary point q = (1, 0, 0) ≡ (0, 1, 0), so the crystal may distort at 0 K, and all of this is for the undistorted structure.", "The remaining notes are on the crystal's structure and ground state.", "The crystal's structure is within 0.1 Å of space group P6_3mc.", "The crystal's relaxation began in space group P6_3mc with 26 atoms in the primitive cell, and didn't keep that symmetry.", "Started from a learned potential's guess instead, DFT relaxes the crystal into another form, with space group Cmc2_1 and 12.08 Å³ per atom, which is 5 meV per atom lower, and which the energy above the hull doesn't count."]}, "run_times": {"this_property": ["r²SCAN+U relaxation in a fixed cell, 6 runs (26 atoms, 144 k-points, spin-polarised): from 77 s (1 step) to 5.1 min (7 steps) on 16 vCPUs (AMD EPYC), summing to 20 min.", "r²SCAN+U finite-difference Γ-point phonons with their ground state, 2 runs (26 atoms, 48 k-points, spin-polarised): 2.0 to 2.7 h each on 16 vCPUs (AMD EPYC).", "r²SCAN+U finite-difference Γ-point phonons with their ground state (26 atoms, 48 k-points, spin-polarised): 62 min on 16 vCPUs (AMD EPYC).", "Together these used 97 vCPU-hours."]}}